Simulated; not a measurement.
{"series": "GaN with n Ca on cation sites and n Si on cation sites, in a cell of 48 formula units, as a film at 0% strain", "what_changes": "the number n", "about": "These values are gathered from the members' own records, and the series may have further members that aren't given here. A pair of members is compared in the methods that have both. The methods disagree on it if two put it in opposite orders, each by more than any stated margin, and it's otherwise too close to tell if one is within that margin. Signs are counted likewise. A percentage is null where the mean size is within the margin. Agreement between methods doesn't show that they're right.", "quantities": [{"quantity": "the wurtzite phase's gap, in eV", "methods_and_checks": ["DFT, from structures that the learned potential PET-MAD proposed. Each semilocal functional has its own relaxations, and any other method is a single point on those of r²SCAN+rVV10. A film is a bulk cell, strained from its own composition's stress-free wurtzite phase. The gap counts a defect's level. The nearest checks against measurements follow. The HSE06 gap, against AlScN, AlBN, AlYN and ZnMgO films: 12% off on 13 values (mark 10%); the changes are 39% off; 7 of 8 go the right way. This missed our marks."], "members": [{"member": "n = 0 (Ga48N48)", "r²SCAN+rVV10": 2.37, "r²SCAN": 2.36, "PBEsol": 1.89, "LDA": 2.13, "HSE06": 3.26, "G₀W₀@r²SCAN": 3.6}, {"member": "n = 4 (Ga40Ca4Si4N48)", "r²SCAN+rVV10": 2.02, "r²SCAN": 2.02, "PBEsol": 1.56, "LDA": 1.78, "HSE06": 2.94}, {"member": "n = 8 (Ga32Ca8Si8N48)", "r²SCAN+rVV10": 1.79, "r²SCAN": 1.78, "PBEsol": 1.37, "LDA": 1.58, "HSE06": 2.65}], "agreement": {"margin": 0.03, "all methods": {"on_each_member's_sign": {"agree": 3, "disagree": 0}, "on_each_pair's_order": {"agree": 3, "disagree": 0}}, "r²SCAN against r²SCAN+rVV10": {"on_each_member's_sign": {"agree": 3, "disagree": 0}, "on_each_pair's_order": {"agree": 3, "disagree": 0}, "mean_difference": -0.00667, "mean_absolute_difference_as_percent_of_the_mean_size": 0.3, "mean_absolute_difference_in_changes_between_members_as_percent_of_their_mean_size": 1.7}, "PBEsol against r²SCAN+rVV10": {"on_each_member's_sign": {"agree": 3, "disagree": 0}, "on_each_pair's_order": {"agree": 3, "disagree": 0}, "mean_difference": -0.453, "mean_absolute_difference_as_percent_of_the_mean_size": 22.0, "mean_absolute_difference_in_changes_between_members_as_percent_of_their_mean_size": 10.3}, "LDA against r²SCAN+rVV10": {"on_each_member's_sign": {"agree": 3, "disagree": 0}, "on_each_pair's_order": {"agree": 3, "disagree": 0}, "mean_difference": -0.23, "mean_absolute_difference_as_percent_of_the_mean_size": 11.2, "mean_absolute_difference_in_changes_between_members_as_percent_of_their_mean_size": 5.2}, "HSE06 against r²SCAN+rVV10": {"on_each_member's_sign": {"agree": 3, "disagree": 0}, "on_each_pair's_order": {"agree": 3, "disagree": 0}, "mean_difference": 0.89, "mean_absolute_difference_as_percent_of_the_mean_size": 43.2, "mean_absolute_difference_in_changes_between_members_as_percent_of_their_mean_size": 10.3}}}, {"quantity": "the barrier to uniform reversal by the layered hexagonal structure, in meV per formula unit", "methods_and_checks": ["DFT, from structures that the learned potential PET-MAD proposed. Each semilocal functional has its own relaxations, and any other method is a single point on those of r²SCAN+rVV10. A film is a bulk cell, strained from its own composition's stress-free wurtzite phase. A barrier is its top over the starting state, so it leaves out the larger climb from any lower structure on the way. Barriers have no measured values. The nearest checks against measurements follow, for r²SCAN+rVV10. The steepest slope of a uniform reversal's energy against its polarisation, in stress-free cells, against alloy films' coercive fields: 4.0 times as large on 9 values (mark 50%). This missed our marks. In clamped AlScN it's 6 times. Films switch by nuclei and moving walls. That slope's relative changes, against those of coercive fields: the changes are 39% off; 12 of 14 go the right way. This met our marks."], "members": [{"member": "n = 0 (Ga48N48)", "r²SCAN+rVV10": 586.3, "r²SCAN": 577.3, "PBEsol": 559.0, "LDA": 587.4, "HSE06": 584.1, "RPA@r²SCAN": 597.7}, {"member": "n = 4 (Ga40Ca4Si4N48)", "r²SCAN+rVV10": 547.8, "r²SCAN": 542.0, "PBEsol": 515.6, "LDA": 536.5, "HSE06": 553.9}, {"member": "n = 8 (Ga32Ca8Si8N48)", "r²SCAN+rVV10": 507.4, "r²SCAN": 502.1, "PBEsol": 474.7, "LDA": 491.7, "HSE06": 514.3}], "agreement": {"margin": 2.0, "all methods": {"on_each_member's_sign": {"agree": 3, "disagree": 0}, "on_each_pair's_order": {"agree": 3, "disagree": 0}}, "r²SCAN against r²SCAN+rVV10": {"on_each_member's_sign": {"agree": 3, "disagree": 0}, "on_each_pair's_order": {"agree": 3, "disagree": 0}, "mean_difference": -6.7, "mean_absolute_difference_as_percent_of_the_mean_size": 1.2, "mean_absolute_difference_in_changes_between_members_as_percent_of_their_mean_size": 4.7}, "PBEsol against r²SCAN+rVV10": {"on_each_member's_sign": {"agree": 3, "disagree": 0}, "on_each_pair's_order": {"agree": 3, "disagree": 0}, "mean_difference": -30.7, "mean_absolute_difference_as_percent_of_the_mean_size": 5.6, "mean_absolute_difference_in_changes_between_members_as_percent_of_their_mean_size": 6.8}, "LDA against r²SCAN+rVV10": {"on_each_member's_sign": {"agree": 3, "disagree": 0}, "on_each_pair's_order": {"agree": 3, "disagree": 0}, "mean_difference": -8.63, "mean_absolute_difference_as_percent_of_the_mean_size": 1.7, "mean_absolute_difference_in_changes_between_members_as_percent_of_their_mean_size": 21.3}, "HSE06 against r²SCAN+rVV10": {"on_each_member's_sign": {"agree": 3, "disagree": 0}, "on_each_pair's_order": {"agree": 3, "disagree": 0}, "mean_difference": 3.6, "mean_absolute_difference_as_percent_of_the_mean_size": 0.9, "mean_absolute_difference_in_changes_between_members_as_percent_of_their_mean_size": 11.5}}}, {"quantity": "the barrier on the lowest free path found, in meV per formula unit", "methods_and_checks": ["DFT, from structures that the learned potential PET-MAD proposed. Each semilocal functional has its own relaxations, and any other method is a single point on those of r²SCAN+rVV10. A film is a bulk cell, strained from its own composition's stress-free wurtzite phase. A barrier is its top over the starting state, so it leaves out the larger climb from any lower structure on the way. On a free path the rows of atoms needn't reverse in step, so its barrier depends on the cell's size. The main method is r²SCAN+rVV10. The other methods have only the saddle that is highest in the main one. Barriers have no measured values. The nearest checks against measurements follow, for r²SCAN+rVV10. The steepest slope of a uniform reversal's energy against its polarisation, in stress-free cells, against alloy films' coercive fields: 4.0 times as large on 9 values (mark 50%). This missed our marks. In clamped AlScN it's 6 times. Films switch by nuclei and moving walls. That slope's relative changes, against those of coercive fields: the changes are 39% off; 12 of 14 go the right way. This met our marks."], "members": [{"member": "n = 0 (Ga48N48)", "r²SCAN+rVV10": 128.0, "r²SCAN": 121.4, "PBEsol": 120.1, "LDA": 128.4, "HSE06": 119.5}, {"member": "n = 4 (Ga40Ca4Si4N48)", "r²SCAN+rVV10": 99.9, "r²SCAN": 94.8, "PBEsol": 93.5, "LDA": 99.5, "HSE06": 93.5}, {"member": "n = 8 (Ga32Ca8Si8N48)", "r²SCAN+rVV10": 88.6, "r²SCAN": 85.0, "PBEsol": 82.1, "LDA": 86.5, "HSE06": 84.8}], "agreement": {"margin": 2.0, "all methods": {"on_each_member's_sign": {"agree": 3, "disagree": 0}, "on_each_pair's_order": {"agree": 3, "disagree": 0}}, "r²SCAN against r²SCAN+rVV10": {"on_each_member's_sign": {"agree": 3, "disagree": 0}, "on_each_pair's_order": {"agree": 3, "disagree": 0}, "mean_difference": -5.1, "mean_absolute_difference_as_percent_of_the_mean_size": 4.8, "mean_absolute_difference_in_changes_between_members_as_percent_of_their_mean_size": 7.6}, "PBEsol against r²SCAN+rVV10": {"on_each_member's_sign": {"agree": 3, "disagree": 0}, "on_each_pair's_order": {"agree": 3, "disagree": 0}, "mean_difference": -6.93, "mean_absolute_difference_as_percent_of_the_mean_size": 6.6, "mean_absolute_difference_in_changes_between_members_as_percent_of_their_mean_size": 3.8}, "LDA against r²SCAN+rVV10": {"on_each_member's_sign": {"agree": 3, "disagree": 0}, "on_each_pair's_order": {"agree": 3, "disagree": 0}, "mean_difference": -0.7, "mean_absolute_difference_as_percent_of_the_mean_size": 0.9, "mean_absolute_difference_in_changes_between_members_as_percent_of_their_mean_size": 6.3}, "HSE06 against r²SCAN+rVV10": {"on_each_member's_sign": {"agree": 3, "disagree": 0}, "on_each_pair's_order": {"agree": 3, "disagree": 0}, "mean_difference": -6.23, "mean_absolute_difference_as_percent_of_the_mean_size": 5.9, "mean_absolute_difference_in_changes_between_members_as_percent_of_their_mean_size": 11.9}}}, {"quantity": "the polarisation that reverses by the layered hexagonal structure, in μC/cm²", "methods_and_checks": ["DFT, from structures that the learned potential PET-MAD proposed. Each semilocal functional has its own relaxations, and any other method is a single point on those of r²SCAN+rVV10. A film is a bulk cell, strained from its own composition's stress-free wurtzite phase. The nearest checks against measurements follow, for r²SCAN+rVV10. The polarisation, against the remanent one of AlScN, AlBN, AlYN, AlGdN, GaScN and ZnMgO films: 7% off on 15 values (mark 10%); the changes are 37% off; 6 of 6 go the right way. This met our marks."], "members": [{"member": "n = 0 (Ga48N48)", "r²SCAN+rVV10": 134.2, "r²SCAN": 133.6, "PBEsol": 133.6, "LDA": 136.6}, {"member": "n = 4 (Ga40Ca4Si4N48)", "r²SCAN+rVV10": 132.5, "r²SCAN": 131.8, "PBEsol": 132.1, "LDA": 134.7}, {"member": "n = 8 (Ga32Ca8Si8N48)", "r²SCAN+rVV10": 127.4, "r²SCAN": 126.7, "PBEsol": 127.0, "LDA": 129.6}], "agreement": {"margin": 0.3, "all methods": {"on_each_member's_sign": {"agree": 3, "disagree": 0}, "on_each_pair's_order": {"agree": 3, "disagree": 0}}, "r²SCAN against r²SCAN+rVV10": {"on_each_member's_sign": {"agree": 3, "disagree": 0}, "on_each_pair's_order": {"agree": 3, "disagree": 0}, "mean_difference": -0.667, "mean_absolute_difference_as_percent_of_the_mean_size": 0.5, "mean_absolute_difference_in_changes_between_members_as_percent_of_their_mean_size": 1.5}, "PBEsol against r²SCAN+rVV10": {"on_each_member's_sign": {"agree": 3, "disagree": 0}, "on_each_pair's_order": {"agree": 3, "disagree": 0}, "mean_difference": -0.467, "mean_absolute_difference_as_percent_of_the_mean_size": 0.4, "mean_absolute_difference_in_changes_between_members_as_percent_of_their_mean_size": 2.9}, "LDA against r²SCAN+rVV10": {"on_each_member's_sign": {"agree": 3, "disagree": 0}, "on_each_pair's_order": {"agree": 3, "disagree": 0}, "mean_difference": 2.27, "mean_absolute_difference_as_percent_of_the_mean_size": 1.7, "mean_absolute_difference_in_changes_between_members_as_percent_of_their_mean_size": 2.9}}}]}